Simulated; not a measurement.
{"formula": "Y2Ga2Ge", "space_group": "C2/m", "property": "optical response and colour of a metal", "method": {"name": "r²SCAN", "program": "dft", "known_error": "In our tests on 21 metals, its reflectance near 633 nm missed the measured one by 4 percentage points in the median, but by 19 to 28 in copper, TiN and AuAl₂, and in an earlier test by 38 in VN."}, "notes": ["The spectrum is that of independent particles, without local fields or spin–orbit coupling. The free electrons' damping isn't calculated, but taken as 0.1 eV. The transitions between bands are smeared by 0.1 eV, and their lifetimes, which would smooth peaks and dips, are left out.", "A reflectance is a flat surface's at normal incidence, and the colour is that of its mirror reflection in daylight. They and ε are means over polarisations. The film is free-standing and has that mean ε, and the sunlight is AM1.5G. The sphere is far smaller than the wavelength, and a value for a range is a mean over photon energy.", "The lowest plasmon is taken as the first energy at which ε₁ rises through zero with an ε₂ under 2, or under 5 if that zero is sharp. The strongest peak of energy loss can lie far higher. Over 8 eV ε₁ often grazes zero, so the plasmon can be many eV wide, and another zero could have counted. Its energy hasn't been tested against measurement."], "values": {"unscreened_plasma_energy_of_free_electrons_eV": 3.01, "least_unscreened_plasma_energy_over_polarisations_eV": 2.66, "polarisation_of_plasmon_and_onset": "in the direction in which the crystal conducts best", "lowest_plasmon_eV": 14.41, "interband_onset_eV": null, "reflectance_percent": {"450 nm": 48, "550 nm": 49, "633 nm": 48, "650 nm": 48}, "permittivity_at_633_nm": {"ε1": 5.4, "ε2": 18}, "interband_ε2": {"0.5 eV": 57, "0.75 eV": 32, "1 eV": 23, "1.25 eV": 20, "1.5 eV": 17, "2 eV": 18, "3 eV": 14, "5 eV": 9.4}, "colour_CIELAB": {"L*": 75, "a*": 0, "b*": 1, "C*": 1}, "sunlight_absorbed_by_an_opaque_piece_percent": 48, "daylight_through_a_10_nm_film_percent": 26, "width_of_hyperbolic_range_eV": 0.0, "absorption_of_a_small_sphere_in_water_um2_per_um3": {"400 to 700 nm": 14, "700 to 1350 nm": 6.4}, "mean_interband_ε2_from_800_to_2500_nm": 27}, "structure": {"cell": {"a": 10.944, "b": 4.125, "c": 10.837, "beta": 116.44}, "sites": [["Y", "4i", 0.0987, 0, 0.4015], ["Y", "4i", 0.293, 0, 0.8534], ["Ga", "4i", 0.0144, 0, 0.8984], ["Ga", "4i", 0.369, 0, 0.3908], ["Ge", "4i", 0.4233, 0, 0.1856]], "relaxed_in": "r²SCAN", "starting_structure": "a calculated one from the Alexandria database"}, "ground_state": {"method": "r²SCAN", "program": "dft", "energy_above_hull_meV_per_atom": 100, "magnetic_order": "none"}, "notes_on_the_results": {"notes": ["The free electrons' plasma energy is 3.01 eV (3.4 at 8° from a, 3.0 along b and 2.7 nearly perpendicular to the ab plane). The plasmon is given for light polarised in the direction in which the crystal conducts best. That polarisation's ε₁ first rises through zero at 1.17 eV, but with an ε₂ of 17 that is too damped to count as a plasmon. The lowest zero that is sharp, or has little loss, is the plasmon at 14.41 eV.", "For light polarised in the direction in which the crystal conducts best, the ε₂ of the transitions between bands is already over 1 at 0.3 eV, the lowest energy that is looked at, so no onset is given. A clear window, in which it stays under 1 just above the plasmon, is looked for only where the plasmon lies under 5 eV.", "The absorption of a small sphere of it in water has no strong, clear peak between 0.5 and 5 eV, but rises to 55 μm² per μm³ by 5 eV. The sphere's plasmon needs ε₁ near −3.5 and a small ε₂.", "From 3.47 eV to 4.64 eV, ε₁ is negative for one polarisation and positive for another, and that is the widest of several such stretches. But to count as hyperbolic it has to be larger in size than ε₂ in both, and no such range is 0.05 eV wide. Within that stretch it comes nearest at 3.88 eV, where ε is −2.1 + 13i at 15° from c and 0.77 + 10i at 12° from a."]}, "run_times": {"this_property": ["r²SCAN single point with independent-particle optics (10 atoms, 288 k-points, 144-point k-mesh for the optics, 146 bands, k·p interpolation between the k-points): 41 s on 16 vCPUs (AMD EPYC)."]}}